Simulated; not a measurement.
{"formula": "Ti2Ni9Sb", "space_group": "P4/mmm", "property": "Mössbauer parameters", "of": {"nucleus": "121Sb"}, "method": {"name": "r²SCAN", "program": "dft", "known_error": "In our tests its isomer shifts missed 16 measured ones by 0.5 mm/s on average, and its quadrupole couplings missed 83 measured ones of various elements, three of them Sb's, by 10% in the median."}, "notes": ["The parameters are for atoms at rest. Velocities are for the γ ray of 37.13 keV. The coupling is eQVzz, for the ground level's tabulated quadrupole moment Q of −543 mb (Stone, IAEA, INDC(NDS)-0833, 2021).", "The isomer shift is against InSb, from the density at the nucleus by a straight line that is fitted to the measured shifts of 16 sites. In our tests that line put InSb itself at +0.47 mm/s, and not at zero. How well it ranks similar crystals hasn't been tested.", "Spin–orbit coupling is left out, which can move the gradients at and beside Sb. In our tests it moved some heavy elements' by next to nothing, and Bi's in Bi₂Se₃ by over half."], "values": {"sites": {"Sb": {"isomer_shift_mm_per_s": 3.07, "quadrupole_coupling_mm_per_s": -2.05, "Vzz_1e21_V_per_m2": 4.67, "asymmetry": 0, "Vzz_axis": "along c"}}}, "structure": {"cell": {"a": 3.618, "c": 10.809}, "sites": [["Ti", "2g", 0, 0, 0.3376], ["Ni", "1c", 0.5, 0.5, 0], ["Ni", "2e", 0, 0.5, 0.5], ["Ni", "2h", 0.5, 0.5, 0.3366], ["Ni", "4i", 0, 0.5, 0.1757], ["Sb", "1a", 0, 0, 0]], "relaxed_in": "r²SCAN", "starting_structure": "a calculated one from the Alexandria database"}, "ground_state": {"method": "r²SCAN", "program": "dft", "energy_above_hull_meV_per_atom": 19, "magnetic_order": "none"}, "notes_on_the_results": {"notes": ["By Löwdin's projections, Sb's valence shell holds 1.61 s and 3.70 p electrons, of which the p orbital along the axis of Vzz holds 1.23 electrons, and the two across it 1.23 each on average. These counts move charge from anions to cations, so they compare only between sites with like neighbours, and to about 0.03 electron. In our tests an imbalance of under 0.2 electron followed the gradient poorly. In a few test crystals an s electron was worth about −19 mm/s of shift, and a p electron +1."]}, "run_times": {"this_property": ["r²SCAN single point with electric field gradients (12 atoms, 1,296 k-points): 17 s on 16 vCPUs (AMD EPYC).", "r²SCAN single point with electric field gradients (12 atoms, 588 k-points): 28 s on 4 vCPUs (AMD EPYC).", "r²SCAN single point (12 atoms, 588 k-points): 67 s on 4 vCPUs (Intel Xeon).", "Together these used 11 vCPU-minutes."]}}